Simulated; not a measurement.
{"formula": "PbTeO4", "space_group": "C2/c", "property": "refractive index and optical absorption", "method": {"name": "r²SCAN by independent particles, moved to HSE06's gap, without excitons, local fields, phonons or spin–orbit coupling", "program": "dft", "known_error": "In our tests on 54 crystals with direct gaps over 1.2 eV, it missed the refractive index measured below the gap by 3% on average, while Abbe numbers were about a quarter too high, and absorption near the edge was often only half the measured."}, "notes": ["If p, d or f levels of Pb and Te form a band edge, spin–orbit coupling mixes them, which can brighten a weak or forbidden transition, though not one that parity forbids, and can shrink the spread between polarisations.", "The onsets share the error of HSE06's gap. In our tests on 150 semiconductors to which it gave 1 to 4 eV, HSE06 missed the measured gap by 0.3 eV on average, and was up to about 1 eV too narrow in ionic ones.", "Coordinates of k are in the reciprocal axes of the conventional cell.", "The remaining notes are on the crystal's structure and ground state.", "The gap in r²SCAN is typically 20 to 30% too narrow, by our tests."], "caution": "Some of these results are doubtful; see the notes after them.", "structure": {"cell": {"a": 12.392, "b": 4.97, "c": 5.449, "beta": 105.66}, "sites": [["Pb", "4e", 0, 0.2431, 0.25], ["Te", "4c", 0.25, 0.25, 0], ["O", "8f", 0.1044, 0.384, 0.9406], ["O", "8f", 0.1969, 0.0486, 0.6773]], "relaxed_in": "r²SCAN", "starting_structure": "a calculated one from the Open Quantum Materials Database"}, "values": {"refractive_index_at_long_wavelengths": 2.19, "electronic_permittivity": 4.81, "refractive_index_at_589_nm": 2.27, "refractive_index_at_589_nm_by_polarisation": {"at 34° from c": 2.24, "along b": 2.28, "at 19° from a": 2.31}, "birefringence_at_long_wavelengths": 0.071, "birefringence_at_589_nm": 0.075, "abbe_number": 19, "onset_of_direct_absorption_at_1_per_μm_eV": 3.29, "onset_above_band_gap_eV": 0.12, "onset_of_direct_absorption_at_10_per_μm_eV": 3.95, "direct_absorption_at_589_nm_per_μm": 0, "efficiency_of_an_ideal_solar_cell_0.5_μm_thick_by_direct_absorption_percent": 2.1}, "ground_state": {"method": "r²SCAN", "program": "dft", "energy_above_hull_meV_per_atom": 0, "magnetic_order": "none"}, "notes_on_the_results": {"notes": ["Every transition is moved up by 0.74 eV, which makes the least direct gap 3.24 eV, as in HSE06. The band gap in HSE06 is 3.17 eV, and without phonons nothing is absorbed between the two.", "The transition across r²SCAN's least direct gap, at a point near k = (0.34, 0, 0.1), is weak: its Kane energy 2|p|²/m is 0.26 eV, as a mean over polarisations. The first transition at that point whose mean Kane energy is 1 eV or more lies 2.04 eV higher.", "Some polarisation reaches 1 per μm at 3.24 eV, and at 3.71 eV all of them do, a spread of 0.47 eV. The first polarisation lies along b and the last at 14° from c, 90° apart.", "Up to 10 eV, the mean ε₂, smoothed by 0.1 eV, has peaks of 3.3 at 4.4 eV, 3.4 at 5.2 eV and 6.4 at 8.8 eV.", "Sunlight (AM1.5G) offers 1.1 mA/cm² above the band gap of 3.17 eV, of which a film 500 nm thick on a mirror, with no reflection at its front, absorbs 0.8 by direct transitions. With only the radiative loss of a perfect absorber with that gap, a film's efficiency would be 2.1%.", "Spin–orbit coupling, which is left out, narrows the least direct gap by 0.08 eV, and may move the onsets by as much."]}, "run_times": {"this_property": ["HSE06 single point with band energies (12 atoms, 60 k-points, bands at 8 k-points): 20 s on 16 vCPUs (AMD EPYC).", "r²SCAN single point with independent-particle optics (12 atoms, 120 k-points, 60-point k-mesh for the optics, 90 bands, k·p interpolation between the k-points): 55 s on 4 vCPUs (AMD EPYC).", "r²SCAN single point with independent-particle optics (12 atoms, 120 k-points, 1 k-point for the optics, 20 empty bands): 13 s on 4 vCPUs (AMD EPYC).", "Together these used 9.9 vCPU-minutes."]}}